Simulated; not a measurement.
{"title": "First ligand exchange, on hydroxylated wurtzite ZnO(10-10), with 3.0 terminal OH, 3.0 bridging OH and 3.0 H₂O per nm²: SiH(NMe₂)₃ binds at O–H and loses NMe₂ as HNMe₂", "sort": "first ligand exchange", "process": "Steps of this sort occur in a precursor's half-cycle of atomic layer deposition. These molecules and this surface are one of many combinations that were calculated for comparison, and need not be a working process.", "equation": "O–H* + SiH(NMe₂)₃ → O–SiH(NMe₂)₂* + HNMe₂", "notation": "A star marks what is bound to the surface. NMe₂ is dimethylamido.", "surface": "hydroxylated wurtzite ZnO(10-10), with 3.0 terminal OH, 3.0 bridging OH and 3.0 H₂O per nm²", "molecules": ["SiH(NMe₂)₃, tris(dimethylamino)silane (3DMAS)", "HNMe₂, dimethylamine"], "series": [{"series": "on several surfaces: SiH(NMe₂)₃ binds at X–H and loses NMe₂ as HNMe₂", "what_changes": "the surface", "here": "hydroxylated wurtzite ZnO(10-10), with 3.0 terminal OH, 3.0 bridging OH and 3.0 H₂O per nm²"}, {"series": "on hydroxylated wurtzite ZnO(10-10), with 3.0 terminal OH, 3.0 bridging OH and 3.0 H₂O per nm²: a precursor of Si binds at O–H and loses NMe₂ as HNMe₂", "what_changes": "the rest of the precursor", "here": "SiH(NMe₂)₃"}], "method": {"slab": "The slab was cut from the bulk crystal, with 4 bilayers, of which the lowest 2 are held. Water was partly split on it, at places that were sought with the learned potential PET-MAD and ranked in r²SCAN+rVV10. Its back has the same ending, which is held too. The cell has r²SCAN+rVV10's own lattice constants. For this record DFT relaxed all but the 88 held atoms of the slab's 176 (Zn₆₄H₃₂O₈₀), in a periodic cell of 12.90 by 10.39 Å at 90° (1.34 nm²) that is 32.5 Å high.", "dft": "Plane-wave PAW DFT in our DFT code, with a cutoff of 540 eV (around which the plane waves fade out), the Γ point alone, Gaussian smearing of 0.01 eV and a dipole correction. Each gas is one molecule in a box, at the same cutoff. Structures were converged on r²SCAN+rVV10's own forces, to 0.03 eV/Å unless a doubt says otherwise, by our optimiser, in which a learned potential only chooses the next point. Each energy is then a single point with a search for lower electronic states, magnetic ones included. The values in HSE06-D3(BJ), rev-vdW-DF2 and RPBE are such single points on r²SCAN+rVV10's structures, and not those methods' own minima or saddles. RPBE has no dispersion term, so can put a state that dispersion binds, as it does a large adsorbed molecule, far too high.", "search": "Paths were searched with the potential PET-MAD (PET-MAD-S 1.6, learned from r²SCAN without spin), with D3(BJ) added. From 20 choices of reacting atoms it relaxed 284 poses with the bonds half made, tried to climb from 33 of them to saddles, and drove the bonds from 20 other starts, and found 36 paths, repeats included. The choices were of these sorts: at an OH bonded to one Zn, with that group's own hydrogen; at an OH₂ bonded to one Zn, with that group's own hydrogen; at an OH bonded to three Zn, with that group's own hydrogen; at an OH₂ bonded to one Zn, with the proton of a neighbour, an OH bonded to one Zn; at an OH bonded to three Zn, with the proton of a neighbour, an OH bonded to one Zn; at an OH bonded to one Zn, with the proton of a neighbour, an OH bonded to three Zn; at an OH bonded to one Zn, with the proton of a neighbour, an OH₂ bonded to one Zn. A second learned potential made 192 further searches for saddles and relaxed 200 poses of the adsorbed gas. 7 of the lowest paths were then tried in DFT. The record gives one that runs downhill from the gas if there is one, and otherwise the lowest, preferring those without side reactions. Each saddle has a negative curvature in DFT, and was followed down on both sides. A lower path, or another reaction altogether, may exist. Any barrier between the gas and the path's start wasn't searched for in DFT.", "zero_point_terms": "They are harmonic, from the vibrations of 15 atoms at and around the reacting bonds, with all the others held. Each is for r²SCAN+rVV10's own states, and needn't suit a method whose value is between others. None is given for a value whose free molecule isn't wholly among those atoms.", "warnings": "The optimiser's points go through the program's interface for dynamics, which can warn of a trajectory's energy whenever the search jumps to an unrelated structure. A real change of electronic state at a given structure shows against its single point, and is then listed as a doubt."}, "known_errors": ["This sort of step missed our check against measurements. Against 4 measured apparent activation energies, of silanes with silica's OH and of water with Al–CH₃, with zero-point terms added, r²SCAN+rVV10 was off by 0.27 eV on average (31% of their mean size), and too low in 2. On the same structures the error was 0.26 eV (30%) in HSE06-D3(BJ), 0.28 eV (33%) in rev-vdW-DF2, 0.48 eV (56%) in RPBE. Of 5 differences over 0.3 eV between those cases, r²SCAN+rVV10 had the right sign in 3, and was off by 0.45 eV (55%) on average. One reference was measured in supercritical CO₂, and one is our slope through two measured rates. No barrier of a metal precursor, or on a nitride, was checked. As a rough test of energies, one molecule's ligand exchanges in r²SCAN+rVV10 released this share of a whole cycle's measured heat, which includes the film's condensation: 72% for Al₂O₃.", "In 97 random steps of this kind, searched with one potential, a second search with twice the tries found a path more than 0.1 eV lower, or one with no barrier, in 16, where barriers averaged 0.9 eV. Three slower ones hadn't ended, and neither search can find a mechanism that wasn't among its routes.", "On our structures, mostly of non-metals, VASP's single points repeated 133 of r²SCAN+rVV10's barriers to 0.008 eV on average (1% of their mean size), and 159 reaction energies to 0.012 eV (1%). A finer k-mesh moved such values by under 0.01 eV on average (under 1%), and by 0.17 eV at most.", "Energies are electronic ones, extrapolated to no smearing, with no zero-point, thermal or entropy terms and no spin–orbit coupling. They hold for this slab and coverage, and the slab's size wasn't varied for this case."], "doubts": ["Some of these results are doubtful; see the notes after them."], "reacting_bonds": {"site_and_mechanism": "at an OH bonded to one Zn, with the proton of a neighbour, an OH bonded to three Zn", "bonds_to_form": ["H154–N189", "Si177–O164"], "bonds_to_break": ["O137–H154"], "bonds_free_to_break_or_stay": ["Si177–N189"]}, "outcome": "One saddle was found on the path.", "values": [{"quantity": "barrier"}, {"quantity": "saddle's energy from the gas"}, {"quantity": "reverse barrier"}, {"quantity": "largest rise", "definition": "Each method's own largest rise from one state to a later one, between the reactants and the products, among the states that it calculated. In r²SCAN+rVV10 it's from the adsorbed complex to the products apart.", "eV": {"r²SCAN+rVV10": 0.48, "HSE06-D3(BJ)": 0.59, "rev-vdW-DF2": 0.61, "RPBE": 1.91}, "agreement": "The slab's 3 methods with dispersion span 0.13 eV, or 27% of r²SCAN+rVV10's value."}, {"quantity": "adsorption energy", "definition": "The energy of the adsorbed complex less that of the reactants apart. It's negative where the gas binds, before it reacts. Only places near the reacting sites were searched.", "eV": {"r²SCAN+rVV10": -0.86, "HSE06-D3(BJ)": -0.81, "rev-vdW-DF2": -0.69, "RPBE": 0.47}, "agreement": "The slab's 3 methods with dispersion agree on the sign, and span 0.17 eV, or 20% of r²SCAN+rVV10's value. RPBE, without dispersion, has the opposite sign to r²SCAN+rVV10."}, {"quantity": "reaction energy", "definition": "The energy of the products apart less that of the reactants apart. It's negative where the step releases energy. The surface after was relaxed from this path's end, and may not be in its lowest form.", "eV": {"r²SCAN+rVV10": -0.38, "HSE06-D3(BJ)": -0.36, "rev-vdW-DF2": -0.28, "RPBE": 0.23}, "agreement": "The slab's 3 methods with dispersion agree on the sign, and span 0.10 eV, or 26% of r²SCAN+rVV10's value. RPBE, without dispersion, has the opposite sign to r²SCAN+rVV10."}, {"quantity": "reaction energy to the lowest product found", "definition": "The same equation's energy, to the lowest product of a separate search over sites and conformers, which a learned potential proposed and DFT relaxed. No path to that product was calculated. This case's series take this value. Its route or site, before it relaxed: at an OH bonded to one Zn, with that group's own hydrogen. In it O164 is bonded to Si177 and Zn149; Si177 is bonded to H178, O164, N198 and N189.", "eV": {"r²SCAN+rVV10": -1.16, "HSE06-D3(BJ)": -1.15, "rev-vdW-DF2": -0.96, "RPBE": -0.2}, "agreement": "The slab's 3 methods with dispersion agree on the sign, and span 0.20 eV, or 17% of r²SCAN+rVV10's value. RPBE, without dispersion, has the same sign as r²SCAN+rVV10."}, {"quantity": "reaction energy before anything leaves", "definition": "The energy of the path's end less that of the reactants apart.", "eV": {"r²SCAN+rVV10": -0.58, "HSE06-D3(BJ)": -0.41, "rev-vdW-DF2": -0.28, "RPBE": 1.56}, "agreement": "The slab's 3 methods with dispersion agree on the sign, and span 0.30 eV, or 52% of r²SCAN+rVV10's value. RPBE, without dispersion, has the opposite sign to r²SCAN+rVV10."}, {"quantity": "desorption energy of what leaves", "definition": "The energy of the products apart less that of the path's end. It includes the surface's relaxation afterwards, and no barrier to it was searched for.", "eV": {"r²SCAN+rVV10": 0.21, "HSE06-D3(BJ)": 0.05, "rev-vdW-DF2": 0.0, "RPBE": -1.33}, "agreement": "RPBE, without dispersion, has the opposite sign to r²SCAN+rVV10."}], "states": {"about": "All of these are r²SCAN+rVV10's, unless a key names another method. An atom's number is its place in the cell, and a bonded neighbour is any atom within about 1.3 times the sum of the covalent radii, which at a saddle can be a mere contact. Energies count from the surface before the step, with any arriving gas far away. An imaginary wavenumber is from DFT's curvature along a direction that the optimiser's model gave, so its size is a lower limit. Stiff vibrations are the harmonic ones above 1300 cm⁻¹, of the atoms around the reacting bonds alone. A slab's gap and edges are those of the whole thin slab at its k-points, surface states and underside included, so they aren't the material's own. Where a molecule has no bound empty level, its LUMO is a state of its box. The dipole is the whole cell's, and is positive where its positive end is on top.", "in_order": [{"state": "the surface before the step", "is": "a minimum", "lengths_Å": {"O137–H154": 0.99}, "stiff_vibrations_per_cm": [3182, 3837], "bonded_neighbours_Å": {"O137": "H154 0.99, Zn150 2.01, Zn134 2.03, Zn126 2.04", "H154": "O137 0.99", "O164": "H173 0.96, Zn149 1.93"}, "bader_charges_e": {"O137": -1.29, "H154": 0.63, "O164": -1.25}, "gap_eV": {"r²SCAN+rVV10": 1.8, "HSE06-D3(BJ)": 3.14}, "band_edges_from_the_vacuum_eV": {"r²SCAN+rVV10": {"highest_filled": -5.87, "lowest_empty": -4.07}, "HSE06-D3(BJ)": {"highest_filled": -6.81, "lowest_empty": -3.67}}, "dipole_e_Å": -0.04}, {"state": "the arriving gas", "is": "a molecule of SiC₆H₁₉N₃", "lengths_Å": {"Si177–N189": 1.72}, "stiff_vibrations_per_cm": [2166], "bonded_neighbours_Å": {"Si177": "H178 1.49, N180 1.71, N198 1.72, N189 1.72", "N189": "C190 1.45, C188 1.45, Si177 1.72"}, "bader_charges_e": {"Si177": 3.12, "N189": -1.53}, "homo_lumo_gap_eV": {"r²SCAN+rVV10": 4.7, "HSE06-D3(BJ)": 5.07}}, {"state": "the adsorbed complex", "is": "a minimum off the path, the lowest that was found with the gas whole, which may lie at another site", "energy_eV": -0.86, "lengths_Å": {"Si177–N189": 1.72, "N198–H173": 2.04, "Si177–H173": 2.68}, "stiff_vibrations_per_cm": [2196, 2994, 3569], "bonded_neighbours_Å": {"H173": "O164 0.97", "Si177": "H178 1.49, N189 1.72, N180 1.72, N198 1.73", "N189": "C190 1.45, C188 1.45, Si177 1.72", "N198": "C199 1.45, C197 1.45, Si177 1.73"}, "bader_charges_e": {"H173": 0.59, "Si177": 3.12, "N189": -1.54, "N198": -1.54, "sum over the atoms from the gas": 0.03}, "gap_eV": {"r²SCAN+rVV10": 1.12, "HSE06-D3(BJ)": 2.16}, "dipole_e_Å": 0.14}, {"state": "the path's start", "is": "a minimum", "energy_eV": -0.48, "lengths_Å": {"H154–N189": 1.77, "Si177–O164": 1.82, "O137–H154": 1.02, "Si177–N189": 1.82}}, {"state": "the saddle", "is": "a saddle", "energy_eV": -0.4, "lengths_Å": {"H154–N189": 1.35, "Si177–O164": 1.8, "O137–H154": 1.21, "Si177–N189": 1.88}, "angles_deg": {"O137–H154–N189": 171, "Si177–N189–H154": 113, "N189–Si177–O164": 88}, "imaginary_wavenumber_per_cm": 833, "stiff_vibrations_per_cm": [1323, 1515, 1523, 1912, 3602], "bonded_neighbours_Å": {"O137": "H154 1.21, Zn150 1.99, Zn126 1.99, Zn134 2.00", "H154": "O137 1.21, N189 1.35", "O164": "H173 0.97, Si177 1.80, Zn149 1.98", "Si177": "H178 1.53, N198 1.75, N180 1.84, N189 1.88, O164 1.80", "N189": "H154 1.35, C188 1.48, C190 1.48, Si177 1.88"}, "bader_charges_e": {"O137": -1.27, "H154": 0.56, "O164": -1.4, "Si177": 3.13, "N189": -1.37}, "gap_eV": {"r²SCAN+rVV10": 1.32, "HSE06-D3(BJ)": 2.37}, "dipole_e_Å": 0.28}, {"state": "the path's end", "is": "a minimum", "energy_eV": -0.58, "lengths_Å": {"H154–N189": 1.06, "Si177–O164": 1.79, "O137–H154": 1.74, "Si177–N189": 1.98}, "stiff_vibrations_per_cm": [1422, 1538, 2004, 2744, 3573], "bonded_neighbours_Å": {"O137": "Zn150 1.94, Zn126 1.94, Zn134 1.94", "H154": "N189 1.06", "O164": "H173 0.97, Si177 1.79, Zn149 1.99", "Si177": "H178 1.52, N198 1.74, N180 1.82, N189 1.98, O164 1.79", "N189": "H154 1.06, C188 1.49, C190 1.49, Si177 1.98"}, "bader_charges_e": {"O137": -1.28, "H154": 0.49, "O164": -1.41, "Si177": 3.12, "N189": -1.29}, "gap_eV": {"r²SCAN+rVV10": 1.79, "HSE06-D3(BJ)": 2.87}, "dipole_e_Å": 0.54}, {"state": "the surface after the step", "is": "a minimum", "lengths_Å": {"Si177–O164": 1.67}, "stiff_vibrations_per_cm": [2236, 3302], "bonded_neighbours_Å": {"O137": "Zn134 1.90, Zn150 1.90, Zn126 1.91", "O164": "H173 0.99, Si177 1.67, Zn149 2.05", "Si177": "H178 1.48, O164 1.67, N198 1.70, N180 1.72"}, "bader_charges_e": {"O137": -1.27, "O164": -1.48, "Si177": 3.15}, "gap_eV": {"r²SCAN+rVV10": 1.76, "HSE06-D3(BJ)": 3.08}, "band_edges_from_the_vacuum_eV": {"r²SCAN+rVV10": {"highest_filled": -4.94, "lowest_empty": -3.18}, "HSE06-D3(BJ)": {"highest_filled": -5.84, "lowest_empty": -2.77}}, "dipole_e_Å": 0.62}, {"state": "the leaving gas", "is": "a molecule of C₂H₇N", "lengths_Å": {"H154–N189": 1.01}, "stiff_vibrations_per_cm": [1477, 3516], "bonded_neighbours_Å": {"H154": "N189 1.01", "N189": "H154 1.01, C188 1.45, C190 1.45"}, "bader_charges_e": {"H154": 0.34, "N189": -1.03}, "homo_lumo_gap_eV": {"r²SCAN+rVV10": 5.14, "HSE06-D3(BJ)": 5.59}}]}, "structures": {"about": "Positions in Å of the reacting groups and the atoms that hold them, with the vacuum along +z. The slab is periodic in its plane, so two bonded atoms may be printed a cell apart. The minima and saddles are r²SCAN+rVV10's."}, "notes_on_the_results": {"doubts": ["Another proposed path, which might be lower, came to nothing in DFT. It reacted in another way first.", "At the path's end what is to leave is still bonded to an overfull atom (Si177–N189). No sound way on from there was found, so a higher saddle may follow.", "This path's product lies 0.8 eV above the lowest that was found in r²SCAN+rVV10, so the rise to it is this path's alone, and the step's may be far lower."]}, "run_times": ["search for the step's paths with the learned potential PET-MAD and D3(BJ) (205 atoms): 13,493 s on 16 vCPUs (AMD EPYC).", "first guesses at the step's saddles with the learned potential PET-MAD and D3(BJ) (205 atoms): 663 s on 16 vCPUs (AMD EPYC).", "searches for saddles and their ends with a learned potential, and not DFT, 3 runs (205 atoms): 42 to 418 s each on one shared H100.", "turning groups about their bonds, with no energies: 4 s on 4 vCPUs (AMD EPYC).", "relaxations with a learned potential, and not DFT, 2 runs (195 to 205 atoms): 36 to 40 s each on one shared H100.", "checks of the proposed structures with the learned potential PET-MAD and D3(BJ), 2 runs (205 atoms): 78 to 1,778 s each on 8 vCPUs (AMD EPYC, Intel Xeon).", "r²SCAN+rVV10 relaxation in our DFT code, with the learned potential PET-MAD choosing the steps, 10 runs (176 to 205 atoms): 76 to 459 s each on 16 vCPUs (AMD EPYC, Intel Xeon).", "r²SCAN+rVV10 single point in our DFT code, with a search for lower electronic states, 13 runs (176 to 205 atoms): 91 to 601 s each on 16 vCPUs (AMD EPYC, AMD EPYC 9R45, Intel Xeon).", "r²SCAN+rVV10 relaxation of a molecule in our DFT code, with the learned potential PET-MAD choosing the steps, 3 runs (10 to 29 atoms): 25 to 43 s each on 8 vCPUs (AMD EPYC).", "r²SCAN+rVV10 single point of a molecule in our DFT code, with a search for lower electronic states, 3 runs (10 to 29 atoms): 27 to 76 s each on 8 vCPUs (AMD EPYC, Intel Xeon).", "r²SCAN+rVV10 search for saddles and their ends in our DFT code, with the learned potential PET-MAD choosing the steps, 3 runs (205 atoms): 1,916 to 8,019 s each on 16 vCPUs (AMD EPYC, Intel Xeon).", "search for the lowest product with the learned potential PET-MAD and D3(BJ) (205 atoms): 1,117 s on 16 vCPUs (AMD EPYC).", "rev-vdW-DF2 single point in our DFT code, with a search for lower electronic states, 2 runs (176 to 195 atoms): 49 to 90 s each on 16 vCPUs (AMD EPYC).", "RPBE single point in our DFT code, with a search for lower electronic states, 2 runs (176 to 195 atoms): 50 to 122 s each on 16 vCPUs (AMD EPYC, Intel Xeon).", "HSE06-D3(BJ) single point in our DFT code, with a search for lower electronic states, 2 runs (176 to 195 atoms): 20 to 21 s each on one H100.", "ωB97M-V single point in our DFT code, with a search for lower electronic states (195 atoms): 49 s on one H100.", "rev-vdW-DF2 single point of a molecule in our DFT code, with a search for lower electronic states, 2 runs (10 to 29 atoms): 37 to 80 s each on 8 vCPUs (AMD EPYC, Intel Xeon).", "RPBE single point of a molecule in our DFT code, with a search for lower electronic states, 2 runs (10 to 29 atoms): 26 to 63 s each on 8 vCPUs (AMD EPYC, Intel Xeon).", "HSE06-D3(BJ) single point of a molecule in our DFT code, with a search for lower electronic states (29 atoms): 10 s on one H200.", "HSE06-D3(BJ) single point of a molecule in our DFT code, with a search for lower electronic states (10 atoms): 75 s on 8 vCPUs (Intel Xeon).", "rev-vdW-DF2 single points on 4 structures in our DFT code, with a search for lower electronic states (205 atoms): 649 s on 16 vCPUs (Intel Xeon).", "RPBE single points on 4 structures in our DFT code, with a search for lower electronic states (205 atoms): 561 s on 16 vCPUs (Intel Xeon).", "HSE06-D3(BJ) single points on 4 structures in our DFT code, with a search for lower electronic states (205 atoms): 78 s on one H100.", "r²SCAN+rVV10 force constants by finite differences in our DFT code, 5 runs (176 to 205 atoms): 971 to 4,141 s each on 16 vCPUs (AMD EPYC, Intel Xeon).", "r²SCAN+rVV10 force constants by finite differences in our DFT code, 2 runs (10 to 29 atoms): 168 to 611 s each on 8 vCPUs (AMD EPYC 9755, Intel Xeon)."]}